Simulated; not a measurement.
{"material": "amorphous Sb₃₄Ge₁₂Se₅₄", "family": "infrared chalcogenide glasses", "design": {"base": "Se", "second": "Sb", "second_percent": 34, "third": "Ge", "third_percent": 12, "fourth": null, "fourth_percent": 0}, "nominal_atomic_percent": {"Ge": 12.0, "Sb": 34.0, "Se": 54.0}, "method": "One cell of this glass, which learned potentials quenched from the melt and DFT then relaxed. One cell's values scatter about the glass's. The melts were cooled under a load, which was chosen to bring six trial glasses near their measured densities. So fast a quench leaves more disorder than a real glass has, and the composition may really crystallise or unmix. VASP then calculated the cells in r²SCAN+rVV10 at one k-point, without spin. A learned potential proposes how the ions follow a strain or a field, and directions in which it slides are pinned. That can leave one cell's modulus a fifth too high. The moduli are Voigt's averages, an upper bound. Neighbours are counted within 0.4 Å of the sum of their covalent radii but not across four-membered rings, and their means are over the atoms. The mean bond length averages each kind of bond's median. The formation energy is from the elements' crystals and molecules, with no correction. The electrons' responses are plain r²SCAN's. The spectrum is of independent electrons on a finer mesh, with the empty bands raised by HSE06's shift. Tauc's line is fitted where α is 100,000 to 400,000 per cm. The index is at 1550 nm, from that spectrum alone. The index leaves out the defects' absorption, below the Tauc gap or under 0.25 eV in r²SCAN. A nearly gapless cell's index can be a fifth from the others'.", "check_against_measurements": {"summary": "Against measurements on chalcogenide films and glasses, this method's mean error, and its root-mean-square error in a change, were: density 3% low and 4% (32 cases, and 1 with no value); Young's modulus 14% low and 20% (32 cases); index 7% high and 11% (18 cases); dielectric constant κ 4% high and 24% (8 cases, and 2 with no value); Tauc gap 22% low and 29% (27 cases). Over amorphous materials of all sorts, they were 1% high and 2% for 50 bond lengths, and 1% high and 13% for 53 coordination numbers. Between like materials the Tauc gap did no better than predicting no change. There were too few cases to judge dielectric constant κ. No formation energy or thermal conductivity was compared.", "properties": {"density": {"bar": "met", "least_change_taken_as_resolved": "10%"}, "Young's modulus": {"bar": "missed, with an error in a change of 20%, against a bar of 13% and 44% for predicting no change", "least_change_taken_as_resolved": "22%"}, "refractive index": {"bar": "missed, with an error in a change of 11%, against a bar of 3.5% and 22% for predicting no change", "least_change_taken_as_resolved": "13%"}, "mean bond length": {"bar": "missed, with an error in a change of 2.7% among films, against a bar of 2% and 22% for predicting no change", "least_change_taken_as_resolved": "4%"}, "mean coordination number": {"bar": "missed, with an error in a change of 13% (15% among films), against a bar of 10% and 69% for predicting no change", "least_change_taken_as_resolved": "17%"}}, "failed": {"Tauc gap, between like materials": "an error in a change of 29%, against a bar of 9% and 24% for predicting no change"}}, "atoms_in_the_cell": {"Ge": 12, "Sb": 34, "Se": 54}, "density_g_per_cm3": 5.168, "youngs_modulus_gpa": 22.586, "mean_coordination": 2.62, "mean_bond_length_angstrom": 2.607, "formation_energy_ev_per_atom": -0.152, "refractive_index": 3.557, "tauc_gap_ev": 0.971, "bulk_modulus_gpa": 17.673, "shear_modulus_gpa": 8.775, "hse06_gap_between_levels_at_gamma_ev": 0.678, "failures": ["It gave no response to a field. Its Born charges missed their sum rule by over 0.1 e an atom, as a stalled run's can, and it is left out."], "structure_from_the_learned_potential": {"cubic_cell_side_angstrom": 14.279, "positions_angstrom": {"Ge": [[10.113, 13.216, 4.465], [12.837, 6.061, 0.99], [1.624, 13.022, 0.101], [12.225, 9.314, 13.043], [0.848, 7.471, 12.728], [9.181, 1.193, 1.803], [0.657, 2.095, 9.597], [1.397, 12.257, 11.967], [7.05, 12.603, 2.67], [6.962, 1.288, 5.358], [8.74, 4.628, 0.846], [2.552, 13.307, 8.936]], "Sb": [[6.532, 10.562, 13.615], [5.99, 5.048, 10.085], [12.201, 3.528, 3.282], [8.932, 4.101, 10.87], [5.73, 5.348, 3.442], [13.306, 7.809, 9.265], [2.981, 5.467, 10.315], [7.264, 0.578, 9.237], [9.797, 5.96, 8.281], [1.602, 0.916, 2.777], [6.372, 3.468, 1.331], [0.371, 8.983, 6.049], [2.438, 1.235, 6.231], [6.625, 7.046, 13.28], [7.518, 7.673, 7.682], [5.176, 13.019, 12.561], [4.382, 6.516, 6.234], [4.279, 9.846, 9.497], [10.645, 9.524, 6.066], [12.277, 1.436, 6.733], [13.789, 6.294, 6.852], [3.345, 7.741, 1.636], [12.87, 12.531, 10.257], [11.167, 6.686, 5.881], [13.553, 11.802, 3.497], [6.99, 11.636, 7.383], [2.291, 4.724, 5.19], [14.076, 3.279, 12.727], [3.128, 11.329, 3.655], [8.419, 5.517, 4.657], [3.189, 2.518, 0.921], [10.894, 1.497, 10.483], [10.459, 12.256, 13.607], [7.27, 2.289, 12.461]], "Se": [[8.787, 2.604, 8.633], [11.001, 13.772, 8.763], [7.666, 13.949, 0.78], [3.165, 7.306, 12.17], [1.176, 12.11, 5.256], [13.38, 5.83, 3.427], [2.021, 11.029, 8.789], [5.445, 4.693, 13.276], [12.786, 0.181, 11.974], [14.153, 3.958, 0.901], [2.822, 7.211, 8.37], [14.22, 0.228, 0.937], [6.046, 4.829, 7.409], [8.561, 0.067, 11.485], [5.486, 1.984, 10.513], [1.593, 11.051, 1.561], [11.071, 3.47, 5.67], [0.383, 7.763, 0.739], [0.44, 14.262, 8.216], [2.193, 3.243, 7.857], [2.838, 5.334, 2.466], [9.005, 10.23, 0.056], [8.954, 9.945, 8.2], [6.119, 11.775, 9.88], [10.865, 7.552, 10.012], [4.267, 14.091, 7.497], [12.687, 3.018, 8.84], [5.723, 13.755, 4.22], [10.954, 10.951, 11.351], [2.689, 14.25, 11.08], [12.56, 11.201, 0.362], [12.776, 10.011, 7.76], [9.884, 5.858, 2.526], [9.045, 0.184, 6.131], [6.043, 7.474, 2.069], [13.881, 5.724, 11.665], [2.335, 2.822, 12.761], [12.052, 12.586, 5.623], [3.817, 14.07, 0.615], [9.072, 6.043, 13.217], [11.098, 0.118, 2.634], [13.113, 9.236, 3.964], [6.591, 7.583, 10.623], [2.842, 8.707, 4.034], [3.951, 2.745, 4.63], [0.154, 9.553, 11.848], [7.919, 8.059, 5.07], [14.222, 2.166, 4.419], [8.848, 11.381, 3.687], [5.117, 9.97, 6.906], [3.54, 10.984, 12.384], [5.699, 10.861, 1.816], [8.105, 2.517, 3.472], [10.064, 2.666, 0.15]]}}, "structure_relaxed_by_dft": {"cubic_cell_side_angstrom": 14.391, "positions_angstrom": {"Ge": [[10.246, 13.299, 4.523], [12.741, 5.976, 0.875], [1.741, 13.062, 0.096], [12.201, 9.32, 13.195], [0.611, 7.491, 12.706], [9.169, 1.101, 1.885], [0.653, 2.119, 9.604], [1.431, 12.326, 12.069], [7.099, 12.67, 2.833], [7.024, 1.227, 5.447], [8.813, 4.525, 0.88], [2.597, 13.488, 9.126]], "Sb": [[6.424, 10.536, 13.983], [5.892, 5.141, 10.304], [12.218, 3.446, 3.284], [9.088, 4.196, 10.979], [5.748, 5.272, 3.443], [13.622, 7.9, 9.182], [2.893, 5.66, 10.306], [7.365, 0.618, 9.299], [10.117, 5.999, 8.274], [1.708, 1.133, 2.719], [6.279, 3.555, 1.13], [0.443, 9.133, 5.933], [2.526, 1.169, 6.296], [7.159, 7.221, 13.423], [7.732, 7.665, 7.798], [5.162, 13.049, 12.946], [4.325, 6.593, 6.313], [4.423, 9.99, 9.534], [10.895, 9.698, 6.157], [12.396, 1.439, 6.816], [13.934, 6.424, 6.695], [3.427, 7.789, 1.564], [12.811, 12.683, 10.401], [11.28, 6.87, 5.81], [13.69, 11.988, 3.42], [7.163, 11.638, 7.482], [2.274, 4.636, 5.417], [0.03, 3.273, 12.628], [3.104, 11.379, 3.503], [8.334, 5.375, 4.755], [3.052, 3.337, 1.209], [10.929, 1.594, 10.512], [10.48, 12.325, 13.733], [7.495, 2.308, 12.51]], "Se": [[8.933, 2.63, 8.7], [11.057, 13.846, 8.761], [7.665, 13.941, 0.87], [2.947, 7.42, 12.199], [1.226, 12.281, 5.145], [13.38, 5.754, 3.313], [2.144, 11.194, 8.871], [5.503, 5.174, 13.503], [12.711, 0.154, 12.165], [14.023, 3.823, 0.701], [2.871, 7.48, 8.359], [0.127, 0.293, 0.87], [6.009, 5.01, 7.611], [8.7, 0.102, 11.561], [5.604, 1.897, 10.689], [1.493, 11.049, 1.487], [11.197, 3.477, 5.721], [0.037, 7.818, 0.58], [0.497, 14.372, 8.276], [2.28, 3.288, 7.844], [2.275, 5.58, 2.395], [8.977, 10.211, 14.275], [9.159, 9.95, 8.277], [6.282, 11.898, 9.942], [11.202, 7.601, 10.016], [4.346, 14.293, 7.708], [12.821, 3.068, 8.868], [5.748, 13.778, 4.39], [10.94, 11.065, 11.454], [2.684, 0.019, 11.289], [12.524, 11.215, 0.418], [13.002, 10.137, 7.797], [9.904, 5.688, 2.67], [9.172, 0.183, 6.148], [5.963, 7.471, 2.146], [13.793, 5.688, 11.668], [2.609, 3.262, 13.023], [12.255, 12.738, 5.606], [3.921, 13.899, 0.735], [9.474, 5.877, 13.379], [11.144, 0.071, 2.637], [13.237, 9.395, 3.911], [6.735, 7.638, 10.82], [2.844, 8.749, 3.983], [4.036, 2.773, 4.733], [14.308, 9.599, 11.86], [7.944, 7.947, 5.172], [14.354, 2.168, 4.385], [8.943, 11.458, 3.794], [5.258, 9.998, 6.962], [3.572, 11.049, 12.447], [5.928, 10.733, 2.142], [7.986, 2.438, 3.44], [10.088, 2.524, 0.222]]}}, "run_times": ["melt and quench on a learned NEP in LAMMPS, and an anneal on PET-MAD-S 1.6, 6 runs (100 atoms): 681 to 696 s each on 4 vCPUs (Intel Xeon).", "r²SCAN+rVV10 relaxation in VASP, 6 runs (100 atoms): 671 to 1,450 s each on 16 vCPUs (AMD EPYC, Intel Xeon).", "r²SCAN response to a field in VASP, 4 runs (100 atoms): 2,290 to 5,908 s each on 16 vCPUs (AMD EPYC, Intel Xeon).", "r²SCAN+rVV10 force constants in VASP, 3 runs (100 atoms): 483 to 541 s each on 16 vCPUs (AMD EPYC, Intel Xeon).", "r²SCAN+rVV10 elastic constants in VASP, 6 runs (100 atoms): 684 to 1,117 s each on 16 vCPUs (AMD EPYC, Intel Xeon).", "HSE06 levels in VASP, 4 runs (100 atoms): 146 to 327 s each on 16 vCPUs (AMD EPYC, Intel Xeon).", "r²SCAN optical spectrum in VASP, 4 runs (100 atoms): 395 to 557 s each on 16 vCPUs (AMD EPYC, Intel Xeon)."]}